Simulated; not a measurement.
{"formula": "Ba2TiSnO6", "space_group": "Fm-3m", "property": "phonon spectrum", "method": {"name": "harmonic phonons by finite displacements in r²SCAN", "program": "The DFT code for the forces and phonopy 4.13 for the interpolation, with our own scripts for the force constants and sums", "known_error": "In our tests of r²SCAN on insulators without moments, the highest optical frequency at Γ, without any longitudinal shift, was typically 1.3% from the measured one (91 crystals) and the entropy at 298 K 1.2% (62), with nine in ten within about 6 and 4%, but one soft polar mode was 30% too low."}, "notes": ["The force constants are from frozen waves at 6 distinct wavevectors, on a superlattice that is at least 16 Å across.", "The LO–TO splitting is from Born charges and ε∞ found by perturbation theory with r²SCAN.", "The sums over the modes are given whether or not the crystal survives to each temperature, and leave out anharmonicity and thermal expansion.", "An instability between the calculated wavevectors could be missed, as could a weak one to a uniform strain.", "The Debye temperature is that of a Debye spectrum with the same mean frequency, and can lie far from the usual one, which rests on the sound waves.", "The dispersion's lines are in the reciprocal axes of the conventional cell, and run from Γ up to the wave that doubles the primitive cell. A point with * is interpolated, which is least sure for the lowest branches, and can make a real mode imaginary. At ζ = 0 the longitudinal modes have their shift for that direction.", "The values leave out spin–orbit coupling.", "The remaining notes are on the crystal's structure and ground state.", "In a wide-gap oxide of Ti, V, Nb, Ta, Mo or W, the gap in r²SCAN is typically 0 to 15% below the measured edge of absorption, by our tests."], "values": {"has_imaginary_modes": false, "highest_frequency_cm-1": 755, "optical_frequencies_at_gamma_cm-1": [127, 127, 127, 149, 149, 149, 150, 150, 150, 243, 243, 243, 271, 271, 271, 336, 336, 336, 397, 397, 397, 439, 439, 531, 531, 531, 755], "frequencies_at_zone_boundary_cm-1": {"L": [99, 99, 99, 99, 104, 116, 182, 182, 206, 206, 215, 218, 230, 265, 265, 274, 274, 274, 337, 337, 364, 364, 441, 451, 451, 463, 530, 530, 713, 741], "X": [100, 100, 102, 103, 103, 146, 146, 149, 168, 174, 239, 250, 250, 271, 271, 294, 294, 307, 334, 334, 393, 393, 443, 448, 488, 506, 519, 519, 665, 729]}, "dispersion_cm-1": {"(ζ, 0, 0)": {"ζ = 0": [0, 0, 0, 127, 127, 127, 149, 149, 149, 150, 150, 158, 243, 243, 271, 271, 271, 326, 336, 336, 397, 397, 397, 439, 439, 453, 531, 531, 689, 755], "ζ = 1/2": [74, 74, 113, 113, 113, 115, 151, 151, 162, 194, 198, 198, 258, 258, 261, 287, 287, 291, 337, 337, 394, 394, 421, 444, 456, 478, 525, 525, 679, 746], "ζ = 1": [100, 100, 102, 103, 103, 146, 146, 149, 168, 174, 239, 250, 250, 271, 271, 294, 294, 307, 334, 334, 393, 393, 443, 448, 488, 506, 519, 519, 665, 729]}, "(ζ, ζ, 0)": {"ζ = 0": [0, 0, 0, 127, 127, 127, 149, 149, 149, 150, 150, 158, 243, 243, 271, 271, 271, 326, 336, 336, 397, 397, 397, 439, 439, 453, 531, 531, 689, 755], "ζ = 1/2": [82, 91, 100, 110, 116, 124, 157, 181, 199, 204, 207, 209, 245, 268, 270, 278, 293, 298, 328, 333, 368, 377, 448, 449, 462, 469, 519, 530, 699, 739], "ζ = 1": [100, 100, 102, 103, 103, 146, 146, 149, 168, 174, 239, 250, 250, 271, 271, 294, 294, 307, 334, 334, 393, 393, 443, 448, 488, 506, 519, 519, 665, 729]}, "(ζ, ζ, ζ)": {"ζ = 0": [0, 0, 0, 127, 127, 127, 149, 149, 149, 150, 150, 158, 243, 243, 271, 271, 271, 326, 336, 336, 397, 397, 397, 439, 439, 453, 531, 531, 689, 755], "ζ = 1/4*": [63, 63, 104, 116, 119, 119, 163, 163, 163, 175, 180, 180, 251, 251, 260, 299, 299, 309, 316, 316, 388, 388, 417, 445, 445, 461, 527, 527, 698, 750], "ζ = 1/2": [99, 99, 99, 99, 104, 116, 182, 182, 206, 206, 215, 218, 230, 265, 265, 274, 274, 274, 337, 337, 364, 364, 441, 451, 451, 463, 530, 530, 713, 741]}}, "density_of_states": {"bin_width_cm-1": 40, "percent_of_modes": [0, 1, 16, 5, 10, 8, 10, 10, 6, 6, 1, 11, 3, 5, 0, 0, 0, 3, 3]}, "mean_frequency_cm-1": 305, "mean_frequency_by_element_cm-1": {"Ba": 116, "Ti": 295, "Sn": 215, "O": 384}, "debye_temperature_of_the_mean_frequency_K": 585, "widest_gap_cm-1": 134, "branch_groups": [{"branches": 28, "range_cm-1": [0, 531], "kinetic_energy_percent": {"O": 57, "Ba": 21, "Sn": 11, "Ti": 11}}, {"branches": 1, "range_cm-1": [665, 713], "kinetic_energy_percent": {"O": 93}}, {"branches": 1, "range_cm-1": [726, 755], "kinetic_energy_percent": {"O": 98}}], "zero_point_energy_meV_per_atom": 56.7, "vibrational_free_energy_meV_per_atom": {"50 K": 57, "100 K": 55, "200 K": 44, "298 K": 25, "600 K": -70, "1000 K": -254}, "vibrational_entropy_J_per_K_mol_atoms": {"50 K": 1.3, "100 K": 5.5, "200 K": 14.7, "298 K": 22.1, "600 K": 37.7, "1000 K": 50.0}, "isochoric_heat_capacity_J_per_K_mol_atoms": {"50 K": 3.4, "100 K": 9.3, "200 K": 16.9, "298 K": 20.4, "600 K": 23.6, "1000 K": 24.4}, "isochoric_specific_heat_at_298_K_J_per_g_K": 0.379, "mean_on_site_force_constant_N_per_m": {"Ba": 126, "Ti": 282, "Sn": 388, "O": 163}, "rms_displacement_along_one_axis_at_298_K_Å": {"Ba": 0.071, "Ti": 0.061, "Sn": 0.05, "O": 0.078}, "rms_displacement_along_one_axis_at_0_K_Å": {"Ba": 0.034, "Ti": 0.038, "Sn": 0.028, "O": 0.057}}, "structure": {"cell": {"a": 8.124}, "sites": [["Ba", "8c", 0.25, 0.25, 0.25], ["Ti", "4a", 0, 0, 0], ["Sn", "4b", 0.5, 0.5, 0.5], ["O", "24e", 0.2441, 0, 0]], "relaxed_in": "r²SCAN", "starting_structure": "a calculated one from the Alexandria database"}, "ground_state": {"method": "r²SCAN", "program": "dft", "energy_above_hull_meV_per_atom": 0, "magnetic_order": "none"}, "notes_on_the_results": {"notes": ["The optical frequencies at Γ are without the shift of the longitudinal modes, which takes none above the highest.", "The zone's boundary is listed only where a wave doubles the cell. The softest mode there has 91% of its kinetic energy on Ba, and moves the atoms mostly across the wavevector. Ba moves furthest."]}, "run_times": {"this_property": ["r²SCAN single point, 5 runs (10 atoms, 128 k-points): 8 to 19 s each on 4 vCPUs (AMD EPYC), summing to 76 s.", "r²SCAN single point, 20 runs: from 9 s (20 atoms, 64 k-points) to 31 s (40 atoms, 32 k-points) on 16 vCPUs (AMD EPYC), summing to 6.2 min.", "r²SCAN DFPT permittivity and Born charges with their ground state (10 atoms, 4×4×4 k-mesh, further k-points of its own for the field's response): 16 s on 4 vCPUs (AMD EPYC).", "phonopy, phonon spectrum and thermal properties from given force constants (10 atoms): 2 s on 4 vCPUs (AMD EPYC).", "phonopy, phonon density of states from given force constants (10 atoms): 2 s on 4 vCPUs (AMD EPYC).", "phonopy, phonon dispersion from given force constants (10 atoms): 2 s on 4 vCPUs (AMD EPYC).", "Together these used 1.8 vCPU-hours."]}}